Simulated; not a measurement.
{"formula": "LaNi3Cu2", "space_group": "P6/mmm", "property": "optical response and colour of a metal", "method": {"name": "r²SCAN", "program": "dft", "known_error": "In our tests on 21 metals, its reflectance near 633 nm missed the measured one by 4 percentage points in the median, but by 19 to 28 in copper, TiN and AuAl₂, and in an earlier test by 38 in VN."}, "notes": ["The spectrum is that of independent particles, without local fields or spin–orbit coupling. The free electrons' damping isn't calculated, but taken as 0.1 eV. The transitions between bands are smeared by 0.1 eV, and their lifetimes, which would smooth peaks and dips, are left out.", "A reflectance is a flat surface's at normal incidence, and the colour is that of its mirror reflection in daylight. They and ε are means over polarisations. The film is free-standing and has that mean ε, and the sunlight is AM1.5G. The sphere is far smaller than the wavelength, and a value for a range is a mean over photon energy.", "r²SCAN puts the filled d bands of Cu too high, so any transitions from them begin too low, in a true metal by some tenths of an eV. r²SCAN misplaces the f levels of La, so the transitions from or to them are unreliable.", "The lowest plasmon is taken as the first energy at which ε₁ rises through zero with an ε₂ under 2, or under 5 if that zero is sharp. The strongest peak of energy loss can lie far higher. Over 8 eV ε₁ often grazes zero, so the plasmon can be many eV wide, and another zero could have counted. Its energy hasn't been tested against measurement."], "values": {"unscreened_plasma_energy_of_free_electrons_eV": 3.78, "least_unscreened_plasma_energy_over_polarisations_eV": 3.18, "polarisation_of_plasmon_and_onset": "along c", "lowest_plasmon_eV": 8.81, "interband_onset_eV": null, "reflectance_percent": {"450 nm": 51, "550 nm": 58, "633 nm": 60, "650 nm": 62}, "permittivity_at_633_nm": {"ε1": -5.3, "ε2": 20}, "interband_ε2": {"0.5 eV": 32, "0.75 eV": 54, "1 eV": 47, "1.25 eV": 37, "1.5 eV": 33, "2 eV": 20, "3 eV": 14, "5 eV": 6.5}, "plasmonic_quality_−ε1/ε2_at_633_nm": 0.26, "colour_CIELAB": {"L*": 81, "a*": -1, "b*": 6, "C*": 6}, "sunlight_absorbed_by_an_opaque_piece_percent": 39, "daylight_through_a_10_nm_film_percent": 24, "width_of_hyperbolic_range_eV": 0.0, "absorption_of_a_small_sphere_in_water_um2_per_um3": {"400 to 700 nm": 17, "700 to 1350 nm": 3.9}, "mean_interband_ε2_from_800_to_2500_nm": 42}, "structure": {"cell": {"a": 5.049, "c": 3.927}, "sites": [["La", "1a", 0, 0, 0], ["Ni", "3g", 0.5, 0, 0.5], ["Cu", "2c", "1/3", "2/3", 0]], "relaxed_in": "r²SCAN", "starting_structure": "a calculated one from the Materials Project"}, "ground_state": {"method": "r²SCAN", "program": "dft", "energy_above_hull_meV_per_atom": 1, "magnetic_order": "none"}, "notes_on_the_results": {"notes": ["The free electrons' plasma energy is 3.78 eV (3.2 across c and 4.8 along c). The plasmon is given for light polarised along c, where the crystal conducts best. That polarisation's ε₁ first rises through zero at 0.64 eV, but with an ε₂ of 53 that is too damped to count as a plasmon. The lowest zero that is sharp, or has little loss, is the plasmon at 8.81 eV.", "Up to 8 eV, the mean ε₂ of the transitions between bands has a local peak of 59 at 0.8 eV. For light polarised along c, the ε₂ of the transitions between bands is already over 1 at 0.3 eV, the lowest energy that is looked at, so no onset is given. A clear window, in which it stays under 1 just above the plasmon, is looked for only where the plasmon lies under 5 eV.", "At 633 nm, depending on the polarisation, it reflects 58% across c and 65% along c, a contrast of 7 points.", "The absorption of a small sphere of it in water has no strong, clear peak between 0.5 and 5 eV, but rises to 79 μm² per μm³ by 5 eV. The sphere's plasmon needs ε₁ near −3.5 and a small ε₂.", "From 0.85 eV to 1.61 eV, ε₁ is negative for one polarisation and positive for another, and that is the widest of several such stretches. But to count as hyperbolic it has to be larger in size than ε₂ in both, and no such range is 0.05 eV wide. Within that stretch it comes nearest at 1.48 eV, where ε is 3.9 + 32i across c and −19 + 37i along c."]}, "run_times": {"this_property": ["r²SCAN single point with independent-particle optics (6 atoms, 891 k-points, 108 bands, k·p interpolation between the k-points): 83 s on 4 vCPUs (AMD EPYC)."]}}